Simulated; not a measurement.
{"formula": "La4MgAg", "space_group": "P4/mmm", "property": "optical response and colour of a metal", "method": {"name": "r²SCAN", "program": "dft", "known_error": "In our tests on 21 metals, its reflectance near 633 nm missed the measured one by 4 percentage points in the median, but by 19 to 28 in copper, TiN and AuAl₂, and in an earlier test by 38 in VN."}, "notes": ["The spectrum is that of independent particles, without local fields or spin–orbit coupling. The free electrons' damping isn't calculated, but taken as 0.1 eV. The transitions between bands are smeared by 0.1 eV, and their lifetimes, which would smooth peaks and dips, are left out.", "A reflectance is a flat surface's at normal incidence, and the colour is that of its mirror reflection in daylight. They and ε are means over polarisations. The film is free-standing and has that mean ε, and the sunlight is AM1.5G. The sphere is far smaller than the wavelength, and a value for a range is a mean over photon energy.", "These are the figures of the magnetic order that is given, and can change much with that order. The plasma energy and colour can be far off if the moments are false. r²SCAN misplaces the f levels of La, so the transitions from or to them are unreliable.", "The lowest plasmon is taken as the first energy at which ε₁ rises through zero with an ε₂ under 2, or under 5 if that zero is sharp. The strongest peak of energy loss can lie far higher. Over 8 eV ε₁ often grazes zero, so the plasmon can be many eV wide, and another zero could have counted. Its energy hasn't been tested against measurement.", "The remaining notes are on the crystal's structure and ground state.", "r²SCAN can give a metal moments that are too large, or that the real one lacks, and can choose the wrong order."], "values": {"unscreened_plasma_energy_of_free_electrons_eV": 3.45, "least_unscreened_plasma_energy_over_polarisations_eV": 2.89, "polarisation_of_plasmon_and_onset": "across c", "lowest_plasmon_eV": 10.45, "interband_onset_eV": null, "reflectance_percent": {"450 nm": 60, "550 nm": 65, "633 nm": 64, "650 nm": 64}, "permittivity_at_633_nm": {"ε1": -9.4, "ε2": 21}, "interband_ε2": {"0.5 eV": 55, "0.75 eV": 50, "1 eV": 41, "1.25 eV": 32, "1.5 eV": 28, "2 eV": 20, "3 eV": 8.1, "5 eV": 3.7}, "plasmonic_quality_−ε1/ε2_at_633_nm": 0.45, "colour_CIELAB": {"L*": 84, "a*": -1, "b*": 3, "C*": 3}, "sunlight_absorbed_by_an_opaque_piece_percent": 36, "daylight_through_a_10_nm_film_percent": 25, "width_of_hyperbolic_range_eV": 0.0, "absorption_of_a_small_sphere_in_water_um2_per_um3": {"400 to 700 nm": 20, "700 to 1350 nm": 4.7}, "mean_interband_ε2_from_800_to_2500_nm": 40}, "structure": {"cell": {"a": 3.883, "c": 12.933}, "sites": [["La", "2g", 0, 0, 0.358], ["La", "2h", 0.5, 0.5, 0.1592], ["Mg", "1a", 0, 0, 0], ["Ag", "1d", 0.5, 0.5, 0.5]], "relaxed_in": "r²SCAN", "starting_structure": "a calculated one from the Alexandria database"}, "ground_state": {"method": "r²SCAN", "program": "dft", "energy_above_hull_meV_per_atom": 12, "magnetic_order": "ferromagnetic", "kind_of_order_is_decided_in_this_method": false}, "notes_on_the_results": {"notes": ["The free electrons' plasma energy is 3.45 eV (3.7 across c and 2.9 along c). The plasmon is given for light polarised across c, where the crystal conducts best. With the transitions between bands, the lowest plasmon lies at 10.45 eV, where that polarisation's ε₁ rises through zero and ε₂, with the free electrons' part, is 0.52.", "For light polarised across c, the ε₂ of the transitions between bands is already over 1 at 0.3 eV, the lowest energy that is looked at, so no onset is given. A clear window, in which it stays under 1 just above the plasmon, is looked for only where the plasmon lies under 5 eV.", "The absorption of a small sphere of it in water has no strong, clear peak between 0.5 and 5 eV, but rises to 117 μm² per μm³ by 5 eV. The sphere's plasmon needs ε₁ near −3.5 and a small ε₂.", "From 0.47 eV to 1.17 eV, ε₁ is negative for one polarisation and positive for another. But to count as hyperbolic it has to be larger in size than ε₂ in both, and no such range is 0.05 eV wide. Within that stretch it comes nearest at 0.58 eV, where ε is −12 + 63i across c and 9.2 + 57i along c."]}, "run_times": {"this_property": ["r²SCAN single point with independent-particle optics (6 atoms, 484 k-points, 242-point k-mesh for the optics, 140 bands, k·p interpolation between the k-points, spin-polarised): 3.0 min on 4 vCPUs (AMD EPYC)."]}}